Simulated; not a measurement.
{"formula": "CaNb2O6", "space_group": "Pbcn", "property": "the electronic and static permittivities, Born charges and optical vibrations at Γ", "method": {"name": "the dielectric response, starting from the crystal as relaxed in PBEsol", "program": "our DFT code", "run_in": "PBEsol", "as_run": ["Our DFT code calculated the response to a field and the vibrations at Γ by perturbation theory in PBEsol, for the relaxed crystal."], "by_quantity": ["birefringence: PBEsol, of the electrons alone, at long wavelengths; in size", "refractive index: PBEsol, of the electrons alone, at long wavelengths"], "in_general": "Perturbation theory gives the electronic permittivity and, except in most magnets, the Born charges. Where it can't take the ground state's functional, another stands in. Harmonic vibrations give the ions' part. Against measurements, r²SCAN's electronic permittivity was typically 5% off (HSE06's 2%), at worst 31% high or 66% low, and the top frequency 3%. Across 120 crystals, r²SCAN's static permittivity was typically 4% off below 20, and 21% above. Our DFT code gives the electrons' response and force constants. A repeat uses VASP. Our own scripts take slopes where runs give only forces or Berry phases, impose symmetry and sum rules, find the modes, and apply Gonze and Lee's formulas."}, "notes": ["Our DFT code calculated the response to a field and the vibrations at Γ by perturbation theory in PBEsol, for the relaxed crystal."], "values": {"electronic_permittivity": 4.77, "static_permittivity": 20.3, "refractive_index": 2.183, "birefringence": 0.136, "lowest_optical_vibration_at_Γ_in_cm⁻¹": 56, "highest_vibration_at_Γ_without_the_longitudinal_shift_in_cm⁻¹": 891, "highest_vibration_at_Γ_with_the_longitudinal_shift_in_cm⁻¹": 891}, "structure": {"cell": {"a": 14.952, "b": 5.763, "c": 5.192}, "sites": [["Ca", "4c", 0, 0.2209, 0.25], ["Nb", "8d", 0.1652, 0.3146, 0.7008], ["O", "8d", 0.088, 0.0983, 0.5947], ["O", "8d", 0.0996, 0.4294, 0.9939], ["O", "8d", 0.2427, 0.361, 0.3764]], "relaxed_in": "PBEsol", "starting_structure": "a measured one from the Crystallography Open Database"}, "notes_on_the_results": {"notes": ["Electronic permittivity ε∞, with the ions held: 4.55 along a, 4.61 along b and 5.14 along c, with a mean of 4.77. Well below the gap and above the vibrations, the mean gives a refractive index of 2.183, and the birefringence is 0.136.", "Born charges in e, as means over directions: Ca +2.97 (principal values +2.52, +2.54 and +3.85), Nb +5.66 (principal values +4.50, +5.79 and +6.70), O1 −2.10 (principal values −3.76, −1.48 and −1.07), O2 −2.54 (principal values −4.17, −2.17 and −1.28), O3 −2.50 (principal values −4.51, −2.22 and −0.79).", "Static permittivity, with the ions free and the cell held: 19.6 along a, 17.4 along b and 24.0 along c, with a mean of 20.3. Of the 15.6 that the ions add to the mean, 2.14 comes from the vibration at 238 cm⁻¹ (kinetic energy 50% O and 45% Nb), 1.60 from that at 248 cm⁻¹ (60% O and 33% Ca) and 1.45 from that at 259 cm⁻¹ (75% O and 22% Nb). The lowest vibration that adds 0.1 or more is at 104 cm⁻¹ (54% O, 30% Nb and 15% Ca), and adds 0.94. The polar vibrations' mean frequency, weighted by what each adds and taken over inverse squares, is 200 cm⁻¹.", "Optical vibrations at Γ, without the longitudinal shift, run from 56 to 891 cm⁻¹, and number 105. The lowest one's kinetic energy is 65% Nb and 34% O, and the highest one's 85% O and 15% Nb. With the field that a long polar wave brings, the polar vibrations reach 890 cm⁻¹ at most, so the highest frequency is still the 891 of one that isn't polar."]}, "run_times": {"this_calculation": ["Our DFT code, PBEsol DFPT Γ-point phonons, permittivity and Born charges with their ground state (36 atoms, 24 k-points, 96-point k-mesh for the field's response in a reduced basis): 7.9 min on 16 vCPUs (AMD EPYC)."]}}